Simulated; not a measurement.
{"formula": "Ca4Pt", "space_group": "Cmce", "property": "optical response and colour of a metal", "method": {"name": "r²SCAN+rVV10", "program": "dft", "known_error": "In our tests on 21 metals, its reflectance near 633 nm missed the measured one by 4 percentage points in the median, but by 19 to 28 in copper, TiN and AuAl₂, and in an earlier test by 38 in VN."}, "notes": ["The spectrum is that of independent particles, without local fields or spin–orbit coupling. The free electrons' damping isn't calculated, but taken as 0.1 eV. The transitions between bands are smeared by 0.1 eV, and their lifetimes, which would smooth peaks and dips, are left out.", "A reflectance is a flat surface's at normal incidence, and the colour is that of its mirror reflection in daylight. They and ε are means over polarisations. The film is free-standing and has that mean ε, and the sunlight is AM1.5G. The sphere is far smaller than the wavelength, and a value for a range is a mean over photon energy.", "Local fields would change ε most for light polarised perpendicular to its layers.", "The lowest plasmon is taken as the first energy at which ε₁ rises through zero with an ε₂ under 2, or under 5 if that zero is sharp. The strongest peak of energy loss can lie far higher."], "structure": {"cell": {"a": 7.936, "b": 13.825, "c": 6.592}, "sites": [["Ca", "8e", 0.25, 0.0825, 0.25], ["Ca", "8f", 0, 0.1658, 0.7594], ["Pt", "4a", 0, 0, 0]], "relaxed_in": "r²SCAN+rVV10", "starting_structure": "a calculated one from the Alexandria database"}, "values": {"unscreened_plasma_energy_of_free_electrons_eV": 2.57, "least_unscreened_plasma_energy_over_polarisations_eV": 2.5, "polarisation_of_plasmon_and_onset": "none, as they are those of the mean ε", "lowest_plasmon_eV": 7.27, "interband_onset_eV": null, "reflectance_percent": {"450 nm": 61, "550 nm": 66, "633 nm": 69, "650 nm": 69}, "permittivity_at_633_nm": {"ε1": -8.1, "ε2": 6.7}, "interband_ε2": {"0.5 eV": 69, "0.75 eV": 59, "1 eV": 33, "1.25 eV": 19, "1.5 eV": 12, "2 eV": 6.4, "3 eV": 2.1, "5 eV": 2.9}, "plasmonic_quality_−ε1/ε2_at_633_nm": 1.2, "colour_CIELAB": {"L*": 85, "a*": 0, "b*": 6, "C*": 6}, "sunlight_absorbed_by_an_opaque_piece_percent": 32, "daylight_through_a_10_nm_film_percent": 55, "width_of_hyperbolic_range_eV": 0.0, "absorption_of_a_small_sphere_in_water_um2_per_um3": {"400 to 700 nm": 63, "700 to 1350 nm": 6.0}, "mean_interband_ε2_from_800_to_2500_nm": 37}, "ground_state": {"method": "r²SCAN+rVV10", "program": "dft", "energy_above_hull_meV_per_atom": 36, "magnetic_order": "none"}, "notes_on_the_results": {"notes": ["The free electrons' plasma energy is 2.57 eV (2.5 along a, 2.5 along b and 2.6 along c). The mean ε₁ first rises through zero at 3.64 eV, but with an ε₂ of 2.8 that is too damped to count as a plasmon. With such a loss a zero counts only if its width is under a fifth of its energy, and this one's width is more than that energy. The lowest zero that is sharp, or has little loss, is the plasmon at 7.27 eV. By axis, the lowest plasmons are: 7.13 eV (a zero at 3.88 eV is too damped) along a, 3.29 eV (a zero at 0.43 eV is too damped) along b and 7.30 eV (a zero at 4.51 eV is too damped) along c.", "Up to 8 eV, the mean ε₂ of the transitions between bands has local peaks of 3.1 at 4.8 eV and 2.0 at 7.6 eV. It is already over 1 at 0.3 eV, the lowest energy that is looked at, so no onset is given. A clear window, in which it stays under 1 just above the plasmon, is looked for only where the plasmon lies under 5 eV.", "At 633 nm, by axis, ε is −7.3 + 8.5i along a, −9.1 + 5.1i along b and −8.0 + 6.4i along c. Depending on the polarisation, it reflects 63% along a, 75% along b and 68% along c, a contrast of 12 points.", "Between 0.5 and 5 eV, a small sphere of it in water absorbs with its most prominent peak at 2.80 eV, where its cross-section for each volume is 126 μm² per μm³ and ε is −3.0 + 1.7i for the polarisation that absorbs most. The sphere's plasmon needs ε₁ near −3.5 and a small ε₂.", "From 4.84 eV to 6.01 eV, ε₁ is negative for one polarisation and positive for another, and that is the widest of several such stretches. But to count as hyperbolic it has to be larger in size than ε₂ in both, and no such range is 0.05 eV wide. Within that stretch it comes nearest at 5.90 eV, where ε is 0.23 + 2.6i along a, −0.24 + 2.8i along b and −0.05 + 3.1i along c."]}, "run_times": {"this_property": ["r²SCAN+rVV10 single point with independent-particle optics (10 atoms, 160 k-points, 80-point k-mesh for the optics, 206 bands, k·p interpolation between the k-points): 4.5 min on 4 vCPUs (Intel Xeon)."]}}